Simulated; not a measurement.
{"formula": "CaCo6P4", "space_group": "P-6m2", "property": "orbital make-up of the electronic states", "method": {"name": "r²SCAN, with Löwdin's projections of the states", "program": "our DFT code", "known_error": "In our tests on 61 crystals, our DFT code and VASP agreed within 0.05 eV on a centre and 1 point on a share nine times in ten, but another choice of orbitals often changes a share by 10 to 60% of itself, and typically moves a centre by 0.1 eV, or by 0.3 for an early metal's d and 0.7 for a metal's p."}, "notes": ["Our DFT code projects the states on free atoms' orbitals, made orthogonal by Löwdin's method, and our own script averages over energy, so counts and shares are approximate.", "A shell's centre is the mean energy of the middle 80% of its filled states, over all its element's atoms, and its marks are the means around their 10% and 90% points. Its count includes its share of the bonds, so a formally empty shell has one too.", "Energies are from the Fermi level, and states are counted down to −12 eV, or −17 for P 3p. A shell may have gaps between its marks, so its centre is a mean and needn't be a level. Weight in a distant band can pull a mark far out, and the centre too.", "Densities of states are of both spins, and are converged to about 5%, except beside narrow peaks and in dips. Those at the Fermi level are averaged over about 0.1 eV, so beside a steep edge they take in its tail.", "The rest of the states lies in shells that aren't named, such as most elements' outer s, or in no orbital, as between the atoms. Most metals' empty p shells aren't projected on, so their neighbours' counts and shares take in part of that weight.", "The empty d shell of Ca is projected on for the shares, and not for the counts.", "The d shell of Ca is wide enough to take in part of the neighbours' states, so its weight at the Fermi level can be too high.", "The remaining notes are on the crystal's structure and ground state.", "r²SCAN puts the magnetic metals Cr, Fe and Co too low in energy beside many of their compounds, so one that has been made can seem unstable, most of all where that element is among its competing phases.", "r²SCAN can give a metal moments that are too large, or that the real one lacks, and can choose the wrong order."], "caution": "The crystal's structure or ground state is in some doubt; see the notes after the results.", "values": {"filled_shells": {"Co 3d": {"electrons_per_atom": 8.0, "centre_eV": -2.2, "lower_mark_eV": -4.7, "upper_mark_eV": -0.8}, "P 3p": {"electrons_per_atom": 3.8, "centre_eV": -5.21, "lower_mark_eV": -7.5, "upper_mark_eV": -2.2}}, "states_at_the_fermi_level_per_eV_per_atom": 0.39, "mean_states_per_eV_per_atom_in_ranges_from_the_fermi_level": {"−1.5 to 0 eV": 1.1, "−0.3 to 0 eV": 0.48, "0 to 0.3 eV": 0.37, "0 to 1.5 eV": 0.49}, "shares_at_the_fermi_level_percent": {"Co 3d": 74, "P 3p": 17, "Ca 3d": 3, "the rest": 6}, "states_at_the_fermi_level_per_eV_per_atom_of_its_element": {"Ca 3d": 0.14, "Co 3d": 0.53, "P 3p": 0.18}}, "structure": {"cell": {"a": 6.513, "c": 3.479}, "sites": [["Ca", "1a", 0, 0, 0], ["Co", "3j", 0.5347, 0.4653, 0], ["Co", "3k", 0.2042, 0.7958, 0.5], ["P", "1c", "1/3", "2/3", 0], ["P", "3k", 0.8112, 0.1888, 0.5]], "relaxed_in": "r²SCAN", "starting_structure": "a calculated one from the Open Quantum Materials Database"}, "ground_state": {"method": "r²SCAN", "program": "our DFT code", "energy_above_hull_meV_per_atom": 35, "magnetic_order": "antiferromagnetic", "kind_of_order_is_decided_in_this_method": false}, "notes_on_the_results": {"notes": ["Within 1.5 eV of the Fermi level the density of states, per eV and atom and averaged over about 0.1 eV, is highest (2.05) at −1.30 eV. It stays above half of that from −2.12 to −0.88 eV, which reaches beyond those 1.5 eV. Within 1.5 eV of the Fermi level it is lowest (0.34) at +0.35 eV.", "The remaining notes are on the crystal's structure and ground state.", "The magnetic order is undecided, since the lowest states are too close to rank with confidence."]}, "run_times": {"this_property": ["Our DFT code, r²SCAN single point with density of states, 2 runs (22 atoms, 240 k-points, 1,140-point k-mesh for the density of states, spin-polarised): 4.0 min each on 16 vCPUs (AMD EPYC).", "Of these, the runs added for the analysis of the shells (methods run: r²SCAN) used 65 vCPU-minutes.", "Of these, the runs added for the analysis of the Fermi level (methods run: r²SCAN) used 63 vCPU-minutes.", "A calculation may also rest on runs that weren't added for it."]}}